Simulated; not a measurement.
{"formula": "CsErZnSe3", "space_group": "Cmcm", "property": "orbital make-up of the electronic states", "method": {"name": "r²SCAN+rVV10, with Löwdin's projections of the states", "program": "our DFT code", "known_error": "In our tests on 61 crystals, our DFT code and VASP agreed within 0.05 eV on a centre and 1 point on a share nine times in ten, but another choice of orbitals often changes a share by 10 to 60% of itself, and typically moves a centre by 0.1 eV, or by 0.3 for an early metal's d and 0.7 for a metal's p."}, "notes": ["Our DFT code projects the states on free atoms' orbitals, made orthogonal by Löwdin's method, and our own script averages over energy, so counts and shares are approximate.", "A shell's centre is the mean energy of the middle 80% of its filled states, over all its element's atoms, and its marks are the means around their 10% and 90% points. Its count includes its share of the bonds, so a formally empty shell has one too.", "In our tests against measurement (in arXiv:1505.05245 and arXiv:2007.11150), r²SCAN put the d states of Zn and Cd 1.6 to 3.2 eV too high.", "Energies are from the valence-band top, and states are counted down to −17 eV. A shell may have gaps between its marks, so its centre is a mean and needn't be a level. Weight in a distant band can pull a mark far out, and the centre too.", "The shares of the highest filled and the lowest empty state are means over any states that are degenerate with them. Those within 0.3 eV can differ, since a flatter band nearby can outweigh that state.", "The rest of the states lies in shells that aren't named, such as most elements' outer s, or in no orbital, as between the atoms. Most metals' empty p shells aren't projected on, so their neighbours' counts and shares take in part of that weight.", "The empty d shell of Cs isn't projected on, so the other atoms' shares take in part of that weight.", "The d shell of Er is wide enough to take in part of the neighbours' states, so its weight in the filled states can be too high.", "These states are calculated without spin–orbit coupling, which would split Cs 5p and Se 4p.", "The remaining notes are on the crystal's structure and ground state.", "Er is calculated as trivalent, with its 4f electrons held in the core, so their moment and levels are left out. Its PAW file is pslibrary's, regenerated with an added f projector that was set by agreement with VASP.", "The gap in r²SCAN+rVV10 is usually too narrow, but the 4f levels that are left out, above all Pr's and Tb's, can really lie inside a wide gap, and make the real one narrower still."], "values": {"filled_shells": {"Cs 5p": {"electrons_per_atom": 6.0, "centre_eV": -7.98, "lower_mark_eV": -8.3, "upper_mark_eV": -7.7}, "Er 5d": {"electrons_per_atom": 1.9, "centre_eV": null, "lower_mark_eV": null, "upper_mark_eV": -1.2}, "Zn 3d": {"electrons_per_atom": 10.0, "centre_eV": -6.45, "lower_mark_eV": -6.6, "upper_mark_eV": -6.3}, "Se 4p": {"electrons_per_atom": 4.9, "centre_eV": -1.85, "lower_mark_eV": -3.9, "upper_mark_eV": -0.6}}, "shares_within_0.3_eV_of_the_valence_band_top_percent": {"Se 4p": 95, "Zn 3d": 2, "Er 5d": 2, "the rest": 2}, "shares_within_0.3_eV_of_the_conduction_band_bottom_percent": {"Er 5d": 63, "Se 4p": 9, "the rest": 28}, "shares_of_the_highest_filled_state_percent": {"Se 4p": 97, "Zn 3d": 2, "the rest": 1}, "shares_of_the_lowest_empty_state_percent": {"Er 5d": 66, "Se 4p": 7, "the rest": 27}}, "structure": {"cell": {"a": 4.092, "b": 15.799, "c": 10.8}, "sites": [["Cs", "4c", 0, 0.2587, 0.25], ["Er", "4a", 0, 0, 0], ["Zn", "4c", 0, 0.5407, 0.25], ["Se", "4c", 0, 0.946, 0.25], ["Se", "8f", 0, 0.3817, 0.5564]], "relaxed_in": "r²SCAN+rVV10", "starting_structure": "a measured one from the Crystallography Open Database"}, "ground_state": {"method": "r²SCAN+rVV10", "program": "our DFT code", "energy_above_hull_meV_per_atom": 0, "magnetic_order_without_4f_moments": "none"}, "notes_on_the_results": {"notes": ["Part of Er 5d lies far down, among the s bands, which pull its lower mark down to −11.8 eV, and can pull its centre too, which comes out at −3.27 eV, so neither is given as a value.", "The highest energy at which Cs 5p holds most of the states is −7.59 eV, and the next band begins 0.95 eV above that."]}, "run_times": {"this_property": ["Our DFT code, r²SCAN+rVV10 single point with density of states (12 atoms, 147 k-points, 980-point k-mesh for the density of states): 53 s on 16 vCPUs (AMD EPYC)."]}}